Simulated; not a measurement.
{"formula": "Zn4TeSe3", "space_group": "P-43m", "property": "phonon-limited carrier mobility", "of": {"carriers": "electrons"}, "method": {"name": "Iterated Boltzmann equation with all phonons and electron–phonon matrix elements in PBEsol at the structure given, dipoles and quadrupoles included, on bands that our own script fitted to HSE06's, without spin–orbit coupling", "program": "ABINIT 10.8.3, and our DFT code for HSE06's bands", "known_error": "It leaves out defects, dopants and two-phonon scattering, and in our tests on ten mobilities it gave 0.7 to 3.2 times the measured value, and typically 1.7 times."}, "notes": ["The mobility is the ordered model's. Order can split the bands' edges, and scattering by disorder is left out, so the disordered alloy's may be several times lower.", "The permittivities are PBEsol's, with its gap widened by 1.15 eV, as much as HSE06 widens it between PBEsol's edges. 1/ε∞ − 1/ε₀, together with the polar phonons' energy, sets how strongly those of long wavelength scatter. The polar phonons that scatter most may lie below the highest. At shorter wavelengths the scattering keeps more of PBEsol's own screening.", "The remaining notes are on the crystal's structure and ground state.", "The gap in r²SCAN+rVV10 is typically 20 to 30% too narrow, by our tests.", "With spin–orbit coupling a gap in r²SCAN+rVV10 is usually too narrow, so it needn't be nearer the real one than the gap without."], "caution": "Some of these results are doubtful; see the notes after them.", "structure": {"cell": {"a": 5.754}, "sites": [["Zn", "4e", 0.2591, 0.2591, 0.2591], ["Te", "1a", 0, 0, 0], ["Se", "3c", 0, 0.5, 0.5]], "relaxed_in": "r²SCAN+rVV10", "starting_structure": "an ordered model of a disordered alloy, made by putting other elements into a structure from the Materials Project or the Crystallography Open Database and relaxing it with the learned potential PET-OMat"}, "values": {"drift_mobility_300K_cm2_per_V_s": 790, "weighted_mobility_300K_cm2_per_V_s": 43, "diffusion_coefficient_300K_cm2_per_s": 20, "momentum_relaxation_time_300K_fs": 69, "acoustic_branches_share_of_resistance_to_nearest_5_percent": 0, "conductivity_mass_300K_in_electron_masses": 0.15, "density_of_states_mass_of_all_valleys_300K_in_electron_masses": 0.14, "effective_density_of_states_300K_1e19_per_cm3": 0.14, "modelled_seebeck_coefficient_at_1e18_per_cm3_300K_microvolt_per_K": -220, "modelled_highest_power_factor_300K_microwatt_per_cm_K2": 5.9, "electronic_permittivity": 6.6, "static_permittivity": 9.5, "highest_phonon_energy_meV": 30}, "ground_state": {"method": "r²SCAN+rVV10", "program": "our DFT code", "energy_above_hull_meV_per_atom": 20, "magnetic_order": "none"}, "notes_on_the_results": {"notes": ["The electrons lie in one valley at Γ.", "The Seebeck coefficient and the power factor are from a model with these carriers alone, in which the conductivity is a power of the energy, fitted to the Boltzmann equation's solution. The power factor is the highest within the doping that the model covers, at about 2 × 10¹⁸ per cm³. The model leaves out scattering by dopants, screening by their carriers, and phonon drag. In our tests on 19 samples of seven crystals, within the doping that it covers, the model gave 0.3 to 1.4 times the measured Seebeck coefficients, and typically 0.8 times. It gave 1.2 to 6 times four measured power factors.", "With PBEsol's own bands (conductivity mass 0.1 mₑ) and electronic permittivity (8.1), the mobility would be about 2.5 times as high. With a third as many wavevectors for the carriers, the mobility is 7% higher.", "PBEsol's direct gap at the edge is only 0.98 eV, so it mixes the valence and conduction states too much, which tends to make the mobility too high."]}, "run_times": {"this_property": ["ABINIT, PBEsol search for band valleys with its ground state (8 atoms): 6.6 min on 32 vCPUs (AMD EPYC).", "ABINIT, PBEsol DFPT electron–phonon coupling with its ground state and iterative Boltzmann mobilities (8 atoms, 3×3×3 q-mesh, k-meshes up to 84×84×84 near the band edge): 83 min on 60 vCPUs (Intel Xeon)."]}}